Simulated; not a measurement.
{"formula": "TiMnNiAl", "space_group": "F-43m", "property": "plasma frequency and Fermi velocity", "method": {"name": "r²SCAN", "program": "The DFT code and BoltzTraP2 26.3.1", "known_error": "In our tests on 28 metals, its plasma frequencies missed the measured ones by 13% in the median and were mostly too high, most of all in the magnets Fe and FeSn, at 1.7 and 2.6 times the measured."}, "notes": ["BoltzTraP2 interpolated the bands from 2168 irreducible k-points. The sums over the Fermi surface are at 300 K, without spin–orbit coupling. The plasma frequency is Drude's, unscreened. All electrons are taken to have one mean free path λ, which isn't calculated. Correlations that make electrons heavier are left out."], "caution": "Some of these results are doubtful; see the notes after them.", "structure": {"cell": {"a": 5.836}, "sites": [["Ti", "4a", 0, 0, 0], ["Mn", "4c", 0.25, 0.25, 0.25], ["Ni", "4d", 0.75, 0.75, 0.75], ["Al", "4b", 0.5, 0.5, 0.5]], "relaxed_in": "r²SCAN", "starting_structure": "a calculated one from the Open Quantum Materials Database"}, "values": {"plasma_frequency_eV": 0.47, "rms_fermi_velocity_1e5_m_per_s": 1.82, "resistivity_times_mean_free_path_1e-16_ohm_m2": 424}, "ground_state": {"method": "r²SCAN", "program": "dft", "energy_above_hull_meV_per_atom": 78, "magnetic_order": "none"}, "notes_on_the_results": {"notes": ["On their own k-mesh, these sums have 0.031 states per eV and atom at the Fermi level.", "In this method it has few carriers, whose number rests on a slight overlap of the bands, so these figures are only rough.", "The remaining notes are on the crystal's structure and ground state.", "The ground state's bands, in r²SCAN, touch or overlap only slightly, and that functional can close a real gap."]}, "run_times": {"this_property": ["r²SCAN single point with band energies, 8 runs (4 atoms, 1,024 k-points): from 6 s (bands at 56 k-points) to 19 s (bands at 897 k-points) on 4 vCPUs (AMD EPYC), summing to 86 s.", "r²SCAN single point with band energies (4 atoms, 1,024 k-points, bands at 2,168 k-points): 18 s on 16 vCPUs (AMD EPYC).", "BoltzTraP2, band interpolation and Boltzmann transport, 5 runs (4 atoms, 5 bands): from 6 s (56 irreducible k-points) to 81 s (2,168 irreducible k-points) on 4 vCPUs (AMD EPYC), summing to 1.9 min.", "Together these used 18 vCPU-minutes."]}}